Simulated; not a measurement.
{"formula": "Y5SbSe5", "space_group": "C2/m", "property": "optical response and colour of a metal", "method": {"name": "r²SCAN+rVV10", "program": "dft", "known_error": "In our tests on 21 metals, its reflectance near 633 nm missed the measured one by 4 percentage points in the median, but by 19 to 28 in copper, TiN and AuAl₂, and in an earlier test by 38 in VN."}, "notes": ["The spectrum is that of independent particles, without local fields or spin–orbit coupling. The free electrons' damping isn't calculated, but taken as 0.1 eV. The transitions between bands are smeared by 0.1 eV, and their lifetimes, which would smooth peaks and dips, are left out.", "A reflectance is a flat surface's at normal incidence, and the colour is that of its mirror reflection in daylight. They and ε are means over polarisations. The film is free-standing and has that mean ε, and the sunlight is AM1.5G. The sphere is far smaller than the wavelength, and a value for a range is a mean over photon energy. The dip is the lowest clear local minimum from 390 to 750 nm, and its place is only rough.", "The lowest plasmon is taken as the first energy at which ε₁ rises through zero with an ε₂ under 2, or under 5 if that zero is sharp. The strongest peak of energy loss can lie far higher."], "values": {"unscreened_plasma_energy_of_free_electrons_eV": 3.62, "least_unscreened_plasma_energy_over_polarisations_eV": 3.11, "polarisation_of_plasmon_and_onset": "in the direction in which the crystal conducts best", "lowest_plasmon_eV": 1.49, "interband_onset_eV": null, "width_of_clear_window_above_plasmon_eV": 0.54, "reflectance_percent": {"450 nm": 23, "550 nm": 19, "633 nm": 12, "650 nm": 11}, "permittivity_at_633_nm": {"ε1": 4.0, "ε2": 0.96}, "dip_in_reflectance": {"wavelength_nm": 730, "reflectance_percent": 6}, "interband_ε2": {"0.5 eV": 6.8, "0.75 eV": 8.2, "1 eV": 4.3, "1.25 eV": 2.5, "1.5 eV": 1.2, "2 eV": 0.82, "3 eV": 3.6, "5 eV": 7.4}, "colour_CIELAB": {"L*": 50, "a*": -8, "b*": -8, "C*": 11}, "sunlight_absorbed_by_an_opaque_piece_percent": 64, "daylight_through_a_10_nm_film_percent": 78, "width_of_hyperbolic_range_eV": 0.0, "absorption_of_a_small_sphere_in_water_um2_per_um3": {"400 to 700 nm": 6.3, "700 to 1350 nm": 23}, "mean_interband_ε2_from_800_to_2500_nm": 4.7}, "structure": {"cell": {"a": 12.948, "b": 5.826, "c": 8.227, "beta": 108.24}, "sites": [["Y", "2a", 0, 0, 0], ["Y", "4i", 0.332, 0, 0.6569], ["Y", "4i", 0.3345, 0, 0.1784], ["Sb", "2b", 0, 0.5, 0], ["Se", "2d", 0, 0.5, 0.5], ["Se", "4i", 0.1644, 0, 0.3351], ["Se", "4i", 0.1708, 0, 0.8375]], "relaxed_in": "r²SCAN+rVV10", "starting_structure": "a calculated one from the Alexandria database"}, "ground_state": {"method": "r²SCAN+rVV10", "program": "dft", "energy_above_hull_meV_per_atom": 26, "magnetic_order": "none"}, "notes_on_the_results": {"notes": ["The free electrons' plasma energy is 3.62 eV (4.0 along b, 3.7 at 44° from c and 3.1 at 26° from a). The plasmon is given for light polarised in the direction in which the crystal conducts best. With the transitions between bands, the lowest plasmon lies at 1.49 eV, where that polarisation's ε₁ rises through zero and ε₂, with the free electrons' part, is 1.0.", "Up to 8 eV, the mean ε₂ of the transitions between bands has a local peak of 8.1 at 4.5 eV. For light polarised in the direction in which the crystal conducts best, the ε₂ of the transitions between bands is already over 1 at 0.3 eV, the lowest energy that is looked at, so no onset is given. But it falls under 1 higher up. Counting only energies below 5 eV, it stays there longest from 1.03 eV, and that stretch ends at 2.03 eV. It stays under 1 from the plasmon up to 2.03 eV, which is a clear window of 0.54 eV.", "Between 0.5 and 5 eV, a small sphere of it in water absorbs with its most prominent peak at 1.27 eV, where its cross-section for each volume is 59 μm² per μm³ and ε is −3.3 + 1.4i for the polarisation that absorbs most. The sphere's plasmon needs ε₁ near −3.5 and a small ε₂.", "From 6.59 eV to 7.15 eV, ε₁ is negative for one polarisation and positive for another, and that is the widest of several such stretches. But to count as hyperbolic it has to be larger in size than ε₂ in both, and no such range is 0.05 eV wide. Within that stretch it comes nearest at 6.97 eV, where ε is −1.1 + 7.2i at 33° from c and 1.2 + 7.9i at 52° from a."]}, "run_times": {"this_property": ["r²SCAN+rVV10 single point with independent-particle optics (11 atoms, 240 k-points, 183 bands, k·p interpolation between the k-points): 73 s on 16 vCPUs (AMD EPYC)."]}}